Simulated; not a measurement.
{"series": "Ions by the loss of Cl from InH₃₋ₙClₙ, in the gas", "what_changes": "the number of H ligands that Cl replaces, n", "about": "These values are gathered from the members' own records, and the series may have further members that aren't given here. A pair of members is compared in the methods that have both. The methods disagree on it if two put it in opposite orders, each by more than any stated margin, and it's otherwise too close to tell if one is within that margin. Signs are counted likewise. A percentage is null where the mean size is within the margin. Agreement between methods doesn't show that they're right.", "quantities": [{"quantity": "the threshold at 0 K of dissociative attachment, with the electron on what is lost, in eV", "methods_and_checks": ["A threshold is the least energy that an electron has to bring for the parts at rest, with no barrier or resonance calculated, and a negative one means that the step gives out energy. Single points in PySCF, in a triple-zeta basis with diffuse functions (quadruple zeta for CCSD(T)), on ωB97X-D3(BJ) structures, with a shared spin–orbit shift and, unless the value is vertical, zero-point energy. A member may never have been made. Each ion has the lowest form that any start reached. Other isomers weren't searched for, and may lie lower. Thresholds of attachment aren't checked against measurements."], "members": [{"member": "e⁻ + InH2Cl → InH2 + Cl⁻", "ωB97M-V": 0.64, "PBE0-D3(BJ)": 0.63, "r²SCAN-D4": 0.6, "B2GP-PLYP-D3(BJ)": 0.66, "CCSD(T)": 0.67}, {"member": "e⁻ + InHCl2 → InHCl + Cl⁻", "ωB97M-V": 0.37, "PBE0-D3(BJ)": 0.34, "r²SCAN-D4": 0.29, "B2GP-PLYP-D3(BJ)": 0.35, "CCSD(T)": 0.4}, {"member": "e⁻ + InCl3 → InCl2 + Cl⁻", "ωB97M-V": 0.1, "PBE0-D3(BJ)": 0.07, "r²SCAN-D4": 0.03, "B2GP-PLYP-D3(BJ)": 0.08, "CCSD(T)": 0.15}], "agreement": {"margin": 0.05, "all methods": {"on_each_member's_sign": {"agree": 2, "disagree": 0, "too_close_to_tell": 1}, "on_each_pair's_order": {"agree": 3, "disagree": 0}}, "PBE0-D3(BJ) against ωB97M-V": {"on_each_member's_sign": {"agree": 3, "disagree": 0}, "on_each_pair's_order": {"agree": 3, "disagree": 0}, "mean_difference": -0.0233, "mean_absolute_difference_as_percent_of_the_mean_size": 6.3, "mean_absolute_difference_in_changes_between_members_as_percent_of_their_mean_size": 3.7}, "r²SCAN-D4 against ωB97M-V": {"on_each_member's_sign": {"agree": 2, "disagree": 0, "too_close_to_tell": 1}, "on_each_pair's_order": {"agree": 3, "disagree": 0}, "mean_difference": -0.0633, "mean_absolute_difference_as_percent_of_the_mean_size": 17.1, "mean_absolute_difference_in_changes_between_members_as_percent_of_their_mean_size": 7.4}, "B2GP-PLYP-D3(BJ) against ωB97M-V": {"on_each_member's_sign": {"agree": 3, "disagree": 0}, "on_each_pair's_order": {"agree": 3, "disagree": 0}, "mean_difference": -0.00667, "mean_absolute_difference_as_percent_of_the_mean_size": 5.4, "mean_absolute_difference_in_changes_between_members_as_percent_of_their_mean_size": 7.4}, "CCSD(T) against ωB97M-V": {"on_each_member's_sign": {"agree": 3, "disagree": 0}, "on_each_pair's_order": {"agree": 3, "disagree": 0}, "mean_difference": 0.0367, "mean_absolute_difference_as_percent_of_the_mean_size": 9.9, "mean_absolute_difference_in_changes_between_members_as_percent_of_their_mean_size": 3.7}}}, {"quantity": "the threshold at 0 K of dissociative ionisation, in eV", "methods_and_checks": ["A threshold is the least energy that an electron has to bring for the parts at rest, with no barrier or resonance calculated, and a negative one means that the step gives out energy. Single points in PySCF, in a triple-zeta basis with diffuse functions (quadruple zeta for CCSD(T)), on ωB97X-D3(BJ) structures, with a shared spin–orbit shift and, unless the value is vertical, zero-point energy. A member may never have been made. Each ion has the lowest form that any start reached. Other isomers weren't searched for, and may lie lower. The check that follows covers only the members that are marked as within it. On 16 measured thresholds of dissociative ionisation (of halomethanes, three hydrides and three carbonyls), ωB97M-V is off by a mean of 0.25 eV (2.1%), which passes the limit of 3% that was set beforehand, as do its trends."], "members": [{"member": "e⁻ + InH2Cl → InH2⁺ + Cl + 2 e⁻", "ωB97M-V": 10.88, "PBE0-D3(BJ)": 10.85, "r²SCAN-D4": 10.96, "B2GP-PLYP-D3(BJ)": 10.82, "CCSD(T)": 10.87}, {"member": "e⁻ + InHCl2 → InHCl⁺ + Cl + 2 e⁻", "ωB97M-V": 11.31, "PBE0-D3(BJ)": 11.26, "r²SCAN-D4": 11.36, "B2GP-PLYP-D3(BJ)": 11.25, "CCSD(T)": 11.31}, {"member": "e⁻ + InCl3 → InCl2⁺ + Cl + 2 e⁻", "ωB97M-V": 11.78, "PBE0-D3(BJ)": 11.73, "r²SCAN-D4": 11.84, "B2GP-PLYP-D3(BJ)": 11.72, "CCSD(T)": 11.8}], "agreement": {"margin": 0.05, "all methods": {"on_each_member's_sign": {"agree": 3, "disagree": 0}, "on_each_pair's_order": {"agree": 3, "disagree": 0}}, "PBE0-D3(BJ) against ωB97M-V": {"on_each_member's_sign": {"agree": 3, "disagree": 0}, "on_each_pair's_order": {"agree": 3, "disagree": 0}, "mean_difference": -0.0433, "mean_absolute_difference_as_percent_of_the_mean_size": 0.4, "mean_absolute_difference_in_changes_between_members_as_percent_of_their_mean_size": 2.2}, "r²SCAN-D4 against ωB97M-V": {"on_each_member's_sign": {"agree": 3, "disagree": 0}, "on_each_pair's_order": {"agree": 3, "disagree": 0}, "mean_difference": 0.0633, "mean_absolute_difference_as_percent_of_the_mean_size": 0.6, "mean_absolute_difference_in_changes_between_members_as_percent_of_their_mean_size": 3.3}, "B2GP-PLYP-D3(BJ) against ωB97M-V": {"on_each_member's_sign": {"agree": 3, "disagree": 0}, "on_each_pair's_order": {"agree": 3, "disagree": 0}, "mean_difference": -0.06, "mean_absolute_difference_as_percent_of_the_mean_size": 0.5, "mean_absolute_difference_in_changes_between_members_as_percent_of_their_mean_size": 0.0}, "CCSD(T) against ωB97M-V": {"on_each_member's_sign": {"agree": 3, "disagree": 0}, "on_each_pair's_order": {"agree": 3, "disagree": 0}, "mean_difference": 0.00333, "mean_absolute_difference_as_percent_of_the_mean_size": 0.1, "mean_absolute_difference_in_changes_between_members_as_percent_of_their_mean_size": 3.3}}}, {"quantity": "the threshold at 0 K of dissociative attachment, with the electron on what remains, in eV", "methods_and_checks": ["A threshold is the least energy that an electron has to bring for the parts at rest, with no barrier or resonance calculated, and a negative one means that the step gives out energy. Single points in PySCF, in a triple-zeta basis with diffuse functions (quadruple zeta for CCSD(T)), on ωB97X-D3(BJ) structures, with a shared spin–orbit shift and, unless the value is vertical, zero-point energy. A member may never have been made. Each ion has the lowest form that any start reached. Other isomers weren't searched for, and may lie lower. Thresholds of attachment aren't checked against measurements."], "members": [{"member": "e⁻ + InH2Cl → InH2⁻ + Cl", "ωB97M-V": 2.86, "PBE0-D3(BJ)": 2.83, "r²SCAN-D4": 2.86, "B2GP-PLYP-D3(BJ)": 2.85, "CCSD(T)": 2.78}, {"member": "e⁻ + InHCl2 → InHCl⁻ + Cl", "ωB97M-V": 1.76, "PBE0-D3(BJ)": 1.75, "r²SCAN-D4": 1.78, "B2GP-PLYP-D3(BJ)": 1.69, "CCSD(T)": 1.69}, {"member": "e⁻ + InCl3 → InCl2⁻ + Cl", "ωB97M-V": 0.38, "PBE0-D3(BJ)": 0.38, "r²SCAN-D4": 0.4, "B2GP-PLYP-D3(BJ)": 0.25, "CCSD(T)": 0.32}], "agreement": {"margin": 0.05, "all methods": {"on_each_member's_sign": {"agree": 3, "disagree": 0}, "on_each_pair's_order": {"agree": 3, "disagree": 0}}, "PBE0-D3(BJ) against ωB97M-V": {"on_each_member's_sign": {"agree": 3, "disagree": 0}, "on_each_pair's_order": {"agree": 3, "disagree": 0}, "mean_difference": -0.0133, "mean_absolute_difference_as_percent_of_the_mean_size": 0.8, "mean_absolute_difference_in_changes_between_members_as_percent_of_their_mean_size": 1.2}, "r²SCAN-D4 against ωB97M-V": {"on_each_member's_sign": {"agree": 3, "disagree": 0}, "on_each_pair's_order": {"agree": 3, "disagree": 0}, "mean_difference": 0.0133, "mean_absolute_difference_as_percent_of_the_mean_size": 0.8, "mean_absolute_difference_in_changes_between_members_as_percent_of_their_mean_size": 0.8}, "B2GP-PLYP-D3(BJ) against ωB97M-V": {"on_each_member's_sign": {"agree": 3, "disagree": 0}, "on_each_pair's_order": {"agree": 3, "disagree": 0}, "mean_difference": -0.07, "mean_absolute_difference_as_percent_of_the_mean_size": 4.2, "mean_absolute_difference_in_changes_between_members_as_percent_of_their_mean_size": 4.8}, "CCSD(T) against ωB97M-V": {"on_each_member's_sign": {"agree": 3, "disagree": 0}, "on_each_pair's_order": {"agree": 3, "disagree": 0}, "mean_difference": -0.07, "mean_absolute_difference_as_percent_of_the_mean_size": 4.2, "mean_absolute_difference_in_changes_between_members_as_percent_of_their_mean_size": 0.8}}}]}